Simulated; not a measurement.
{"formula": "Cs2LiIr(CN)6", "space_group": "Fm-3m", "property": "refractive index and optical absorption", "method": {"name": "r²SCAN with spin–orbit coupling, by independent particles, with the shift that would give HSE06's gap without the coupling, and without excitons, local fields or phonons", "program": "dft", "known_error": "In our tests it missed 15 measured gaps of compounds of Tl, Pb or Bi by 0.4 eV on average, mostly too low, and eight refractive indices were 4% too high."}, "notes": ["Each transition is smeared by 0.1 eV, which limits how well an onset is placed.", "If this gap lies between the filled and the empty d levels of Ir, excitations within that shell can absorb light far below it.", "The onsets share the error of HSE06's gap. In our tests on nine compounds of Pd, Pt or Ir without moments, none an oxide, fluoride or chloride, HSE06 missed the measured gap by 0.3 eV on average, either way.", "The remaining notes are on the crystal's structure and ground state.", "The gap in r²SCAN is typically 20 to 30% too narrow, by our tests.", "With spin–orbit coupling a gap in r²SCAN is usually too narrow, so it needn't be nearer the real one than the gap without."], "values": {"refractive_index_at_long_wavelengths": 1.69, "electronic_permittivity": 2.87, "refractive_index_at_589_nm": 1.72, "abbe_number": 43, "onset_of_direct_absorption_at_1_per_μm_eV": 6.87, "onset_above_band_gap_eV": 0.41, "onset_of_direct_absorption_at_10_per_μm_eV": 6.87, "direct_absorption_at_589_nm_per_μm": 0, "efficiency_of_an_ideal_solar_cell_0.5_μm_thick_by_direct_absorption_percent": 0.0}, "structure": {"cell": {"a": 10.719}, "sites": [["Cs", "8c", 0.25, 0.25, 0.25], ["Li", "4a", 0, 0, 0], ["Ir", "4b", 0.5, 0.5, 0.5], ["C", "24e", 0.3127, 0, 0], ["N", "24e", 0.2043, 0, 0]], "relaxed_in": "r²SCAN", "starting_structure": "a measured one from the Crystallography Open Database"}, "ground_state": {"method": "r²SCAN", "program": "dft", "energy_above_hull_meV_per_atom": 14, "magnetic_order": "none"}, "notes_on_the_results": {"notes": ["Every transition is moved up by 1.02 eV, which without the coupling would make the least direct gap 7.11 eV, as in HSE06. The coupling narrows r²SCAN's least direct gap by 0.24 eV, to 5.85 eV, which the shift makes 6.87 eV. It narrows r²SCAN's band gap by 0.21 eV, and the same change turns the 6.68 eV in HSE06 into 6.46 eV.", "Up to 14 eV, the mean ε₂, smoothed, has peaks of 3.9 at 7.5 eV and 5.7 at 8.7 eV.", "Without the coupling, by the same functional and shift, absorption would reach 1 per μm at 7.11 eV, which is 0.43 eV above its band gap of 6.68 eV; the index at 589 nm would be 1.72; the Abbe number would be 42.8; a film's efficiency would be 0.0%."]}, "run_times": {"this_property": ["r²SCAN single point (16 atoms, 5×5×5 k-mesh): 8 s on 4 vCPUs (AMD EPYC).", "HSE06 single point with band energies (16 atoms, 16 k-points, bands at 4 k-points): 14 s on 16 vCPUs (AMD EPYC).", "r²SCAN+SOC single point with band energies (16 atoms, 3×3×3 k-mesh, with a search for the band edges over many further k-points): 7 s on 16 vCPUs (AMD EPYC).", "r²SCAN+SOC single point with independent-particle optics (16 atoms, 4×4×4 k-mesh, 24×24×24 k-mesh for the optics, 140 empty bands): 17 min on 32 vCPUs (AMD EPYC).", "r²SCAN single point with independent-particle optics (16 atoms, 4×4×4 k-mesh, 24×24×24 k-mesh for the optics, 70 empty bands): 2.3 min on 16 vCPUs (AMD EPYC).", "r²SCAN single point with independent-particle optics (16 atoms, 4×4×4 k-mesh, 70 empty bands): 1.7 min on 4 vCPUs (AMD EPYC).", "Together these used 10 vCPU-hours."]}}